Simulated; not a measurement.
{"formula": "Sr2ZnAl3", "space_group": "Cm", "property": "surface energy and work function", "of": {"face": "(0 0 1)", "terminations": ["Sr, with Al at 0.16 Å beneath it as cut", "Sr, with Zn at 0.21 Å beneath it as cut"]}, "method": {"name": "r²SCAN on a slab", "program": "dft", "known_error": "In our r²SCAN tests, work functions were 0.2 eV too low on average and up to 0.7 (37 faces of 16 crystals), and five elements' mean surface energies within 21% of measurement; compounds' are untested."}, "notes": ["The surface stress is rough: in our test on one face of a metal, it went from 0.8 to 1.9 N/m with the mesh and the thickness.", "The cut breaks 15.2 Sr–Al (3.39 to 3.52 Å), 11.4 Sr–Sr (3.94 to 3.98 Å), 7.6 Sr–Zn (3.55 Å) and 3.8 Zn–Al (2.81 Å) bonds per nm², for the two new faces together.", "The slab's two sides differ, so its energy and stress are their means, and any pair of numbers is in the order of the terminations.", "The slab is bare and stoichiometric. A learned potential (PET-OMat) chose its cut and starting positions, from which r²SCAN relaxed it, with its middle held. A reconstruction may have been missed, and no other thickness was tried."], "values": {"mean_surface_energy_J_per_m2": 0.56, "work_function_eV": [2.65, 2.21], "mean_tensile_surface_stress_averaged_over_directions_N_per_m": 0.5, "outer_atoms_move_out_from_slab_middle_A": [{"Sr": 0.07}, {"Sr": 0.04}]}, "structure": {"cell": {"a": 11.138, "b": 4.716, "c": 7.862, "beta": 134.24}, "sites": [["Sr", "2a", 0, 0, 0], ["Sr", "2a", 0.1045, 0, 0.6078], ["Zn", "2a", 0.3862, 0, 0.57], ["Al", "2a", 0.3915, 0, 0.2116], ["Al", "2a", 0.7121, 0, 0.0287], ["Al", "2a", 0.7172, 0, 0.3987]], "relaxed_in": "r²SCAN", "starting_structure": "a calculated one from the Alexandria database", "slab": {"atoms": 18, "thickness_A": 16.9, "surface_cell": {"a": 4.72, "b": 6.05, "gamma": 112.9}}}, "ground_state": {"method": "r²SCAN", "program": "dft", "energy_above_hull_meV_per_atom": 13, "magnetic_order": "none"}, "run_times": {"this_property": ["The learned potential PET-OMat, first guess at the structure, which DFT may not use (6 atoms): 8 s on 4 vCPUs (AMD EPYC).", "The learned potential PET-OMat, screening and relaxations of candidate slabs, 3 runs (at most 112 atoms): from 18 s (1 face) to 1.8 min (16 faces) on 16 vCPUs, summing to 2.6 min.", "r²SCAN relaxation in a fixed cell, 3 runs (cell with vacuum): from 13 s (18 atoms, 64 k-points, 4 steps) to 41 s (30 atoms, 25 k-points, 5 steps) on 16 vCPUs, summing to 83 s.", "r²SCAN single point, 6 runs: from 16 s (6 atoms, 1,372 k-points) to 52 s (18 atoms, 144 k-points, cell with vacuum) on 16 vCPUs, summing to 3.9 min.", "Together these used 2.1 vCPU-hours.", "These runs were for 3 cuts of its faces together."]}}